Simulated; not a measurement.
{"formula": "PtGaSn", "space_group": "F-43m", "property": "Bader charges", "method": {"name": "r²SCAN, with Bader's analysis of the density", "program": "our DFT code", "known_error": "In our tests on over 100 crystals, our DFT code's and VASP's mean charges of an element differed by 0.01 e in the median, and by about 0.3 e at most, in perchlorates, where our DFT code's match a calculation with all the electrons."}, "notes": ["A Bader charge is not an oxidation state: in a salt it's usually smaller, and in an alloy it also counts how the atoms share the space.", "Our own script averages the atoms' charges, and gives any maximum of the density on a bond between two like atoms of a non-metal or metalloid to those atoms.", "Electrons between the atoms, as in an electride, count as an atom's unless the density has a maximum there.", "The values leave out spin–orbit coupling."], "values": {"mean_charges_e": {"Pt": -1.36, "Ga": 0.57, "Sn": 0.78}, "mean_basin_volumes_Å3": {"Pt": 24.4, "Ga": 15.7, "Sn": 19.9}}, "structure": {"cell": {"a": 6.213}, "sites": [["Pt", "4a", 0, 0, 0], ["Ga", "4c", 0.25, 0.25, 0.25], ["Sn", "4d", 0.75, 0.75, 0.75]], "relaxed_in": "r²SCAN", "starting_structure": "a calculated one from the Open Quantum Materials Database"}, "ground_state": {"method": "r²SCAN", "program": "our DFT code", "energy_above_hull_meV_per_atom": 0, "magnetic_order": "none"}, "run_times": {"this_property": ["Our DFT code, r²SCAN single point with Bader charges (3 atoms, 15×15×15 k-mesh): 11 s on 4 vCPUs (AMD EPYC)."]}}